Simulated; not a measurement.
{"formula": "BiCuO2", "space_group": "C2/m", "property": "band gap under pressure", "method": {"name": "r²SCAN, from cells of slightly less and more volume with the shape and atoms relaxed, at 0 K", "program": "dft", "known_error": "In our tests of r²SCAN on nine mostly stiff crystals without moments, the gap's dE/d ln V was on average 1.0 eV from the measured one and its dE/dP 7 meV per GPa, though a soft crystal's error per GPa can be many times that."}, "notes": ["The slopes leave out spin–orbit coupling, which can change them.", "The remaining notes are on the crystal's structure and ground state.", "r²SCAN binds monovalent Cu in oxides too weakly against divalent Cu and the metal, by about 0.1 eV for each Cu atom in our test against measurement. So it makes Cu₂O unstable against CuO and Cu, though the real one is stable.", "r²SCAN puts Cu's and Ag's filled d levels too high, so such a compound's gap is typically 0.8 to 1.5 eV too narrow, and can close.", "With spin–orbit coupling a gap in r²SCAN is usually too narrow, so it needn't be nearer the real one than the gap without."], "caution": "Some of these results are doubtful; see the notes after them.", "values": {"gap_slope_with_pressure_meV_per_GPa": -27.7, "gap_slope_with_log_volume_eV": 1.39, "least_direct_gap_slope_with_log_volume_eV": 0.35, "hydrostatic_bulk_modulus_GPa": 50.2}, "structure": {"cell": {"a": 11.408, "b": 3.594, "c": 6.799, "beta": 99.35}, "sites": [["Bi", "4i", 0.2442, 0, 0.7363], ["Cu", "2a", 0, 0, 0], ["Cu", "2d", 0, 0.5, 0.5], ["O", "4i", 0.1515, 0, 0.1294], ["O", "4i", 0.3415, 0, 0.4897]], "relaxed_in": "r²SCAN", "starting_structure": "a calculated one from the Alexandria database"}, "ground_state": {"method": "r²SCAN", "program": "dft", "energy_above_hull_meV_per_atom": 100, "band_gap_eV": 1.16, "band_gap_with_spin_orbit_eV": 0.97, "magnetic_order": "none"}, "notes_on_the_results": {"notes": ["With 2% less and more volume (steps of 0.02 in ln V), and the shape and atoms relaxed, the pressure changes by +1.11 and −0.90 GPa, which is a bulk modulus of 50.2 GPa. Each 1% of volume changes a by 0.20%, b by 0.25% and c by 0.57%, and the angles too.", "The r²SCAN gap changes by −26 meV when squeezed and by +30 meV when stretched, so dE/d ln V is 1.39 eV and dE/dP is −27.7 meV per GPa.", "The least direct gap changes by −4 meV when squeezed and by +10 meV when stretched, so its dE/d ln V is 0.35 eV and its dE/dP is −7.0 meV per GPa. The two sides differ, so that slope is rough.", "A slope of under 1 eV in the volume is within the method's error, so even its sign is unsure.", "The remaining notes are on the crystal's structure and ground state.", "Another structure of this formula, one from the Materials Project in space group P2_1/m, lies 51 meV per atom below the crystal."]}, "run_times": {"this_property": ["r²SCAN relaxation in a fixed cell, 9 runs (8 atoms, 324 k-points): from 13 s (5 steps) to 22 s (7 steps) on 16 vCPUs (AMD EPYC), summing to 2.5 min.", "r²SCAN single point with band energies, 3 runs (8 atoms, 80 k-points, bands at 43 k-points): 10 to 11 s each on 4 vCPUs (AMD EPYC), summing to 32 s.", "Together these used 42 vCPU-minutes."]}}